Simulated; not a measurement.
{"film": "amorphous Ga₂O₃", "defect": "an oxygen vacancy", "method": "Plane-wave PAW DFT in VASP 6.6.1, with the potentials In_d, Ga_d_GW, Zn, O and H, at 450 eV, in a periodic amorphous cell of about 72 metal atoms, made self-consistent at the one k-point (¼, ¼, ¼). Each run begins with a rough one in PBEsol, which in a charged cell gives a BRMIX warning, as it starts from neutral atoms. Every run is a single point at a structure that r²SCAN relaxed in our DFT code, in a cell that a learned potential had quenched. A defect's structure is a minimum from a search about one site. It needn't be the lowest there, nor its charge the stable one. The cell has one defect for about 100 O, and a uniform background cancels any charge. Its O are matched to the perfect film's by the least movement, which also names any vacant site, and a distance from the defect is from the nearest of that site and its H. The O K edge is the absorption of X-rays by one O's 1s electron, in the dipole approximation, as the mean of three polarisations. The cell is made self-consistent, without spin, with a whole 1s electron or half of one taken from that O and from the cell, in the meta-GGA r²SCAN or LAK. With that density held, the empty levels are found at four special k-points. A line's energy is its level, plus the cost in total energy of the whole hole in the same functional, plus one constant for each method, which puts crystalline ZnO's highest peak at 537.6 eV, the median of seven published spectra, which span 1.1 eV. Lines are Gaussians, 1 eV wide at half height, and there are no vibrations or excitations of a second electron. Everything is for 528 to 548 eV. The edge is where the cross-section first reaches 0.25 Mb, the mean energy is weighted by it, and a peak is a maximum that stands out by 3% of the highest. An initial-state shift is the depth of r²SCAN's 1s level with no hole, less the mean in the perfect cell. For that, the levels of the half of the atoms that lie furthest from the defect are aligned with the perfect cell's. The O is the hydroxyl's, or at a vacancy the one within 4 Å whose level the vacancy changes most, up or down. It's compared with the O at the same site of the perfect film. A film's spectrum would be the mean over all its O. In, Ga and Zn count as bonded to O within 2.65, 2.35 and 2.5 Å, and to H within 2.45, 2.2 and 2.25, and H to O within 1.3.", "film's_making": "The film is modelled by 8 cubic, periodic and stoichiometric cells of 180 atoms, with no surface and no hydrogen of their own. A learned potential cooled each from a melt, at 10 K/ps from 1,900 to 700 K, at no pressure. r²SCAN relaxed the cells to zero pressure, though a cube keeps a shear stress of about 1 GPa, and aged them: it put a vacancy (neutral, and +2) or a proton at each O, or a hydride beside each metal atom, relaxed, undid that and relaxed again, and kept any form that was over 0.04 eV lower with no O–O or metal–metal bond. A wider search can still find lower ones. A sputtered or ALD film isn't made so, and its structure may differ.", "known_errors": "At three sites in r²SCAN with a whole hole, a 3×3×3 mesh in place of the four k-points changed the cross-section by 1% on average, and moved the edge and peaks by at most 0.1 eV, though a faint peak can come or go. No larger cell was tried, and no second code has repeated a spectrum.", "lab_check": "Six measured peaks of crystalline β-Ga₂O₃, In₂O₃ and Mg(OH)₂ were compared with our nearest ones. On the scale that we had fixed beforehand, from the highest peaks of ZnO and MgO, r²SCAN's with a whole hole were 1.0 eV off on average, or 30% of the peaks' spacing, which misses our bar of 15%. That matched different peaks of MgO, so after seeing the spectra we set the scale here on ZnO alone. On it the miss is 0.5 eV (15%) with a whole hole in either functional, which is no fresh test. Half a hole does as well on the oxides, but gives no separate first peak in the hydroxide. The heights weren't checked, and we found no measured spectrum of a film like these or of a defect.", "series": "O K edges: oxygen vacancies in amorphous Ga₂O₃", "cell": {"name": "cell 1, site 107", "atoms_with_no_defect": "Ga72 O108", "side_Å": 12.95, "film's_density_g/cm³": 5.26}, "charge": "0", "metals_about_the_vacant_site_in_the_perfect_film": "Ga2", "atoms_within_4_Å_of_the_defect_or_described_below,_by_their_numbers_in_this_cell,_xyz_in_Å": "the vacant site: 0.00 0.00 0.00; Ga 44: -0.23 -1.09 -0.59; Ga 9: -1.04 0.99 0.79; O 155: 1.51 0.26 2.09; O 174: 0.92 -1.97 -1.78; O 142: -0.78 -2.75 0.29; O 100: -1.70 -1.58 -1.89; Ga 41: 2.87 -0.38 0.94; O 84: -2.47 1.89 -0.18; O 103: 3.02 -0.37 -0.86; O 99: -1.65 0.92 2.59; O 78: -0.60 2.94 1.27; O 157: 0.21 0.02 -3.29; O 76: -0.55 -1.72 2.91; Ga 59: 1.21 -1.30 3.04; O 96: 2.05 2.49 -1.44; O 83: 2.25 -2.17 1.73; Ga 15: -1.90 -2.49 1.92; Ga 38: -2.37 -2.88 -0.75; Ga 22: -0.29 -1.80 -3.34; O 106: 3.27 1.70 1.00; O 141: -3.29 -1.99 0.59; Ga 68: 2.75 -1.74 -2.14; Ga 2: 2.02 2.03 2.66; Ga 43: 3.19 1.10 -2.03", "about_this_form": ["The film doesn't go back once this defect is undone, so its changes include a lasting rearrangement."], "O": "atom 83", "is": "the most changed O within 4 Å", "neighbours_(and_how_many_O_each_metal_has)": "Ga at 1.85 Å (4 O), Ga at 1.89 Å (4 O), Ga at 2.05 Å (5 O)", "from_the_defect_Å": 3.57, "in_the_perfect_film": "Ga at 1.93 Å (4 O), Ga at 1.94 Å (4 O), Ga at 2.07 Å (5 O), Ga at 2.30 Å (5 O)", "moved_from_there_Å": 0.49, "initial-state_shift_in_r²SCAN_eV": -0.15, "of_which_the_change_from_the_perfect_film_eV": -0.84, "absorption_in_the_perfect_film": {"cross-section_in_Mb_at_every_0.5_eV_from_528_eV": {"r²SCAN, whole hole": "0.00 0.00 0.00 0.00 0.00 0.00 0.00 0.00 0.02 0.06 0.22 0.67 1.29 1.52 1.41 1.25 0.99 0.74 0.68 0.70 0.77 0.90 0.96 0.87 0.73 0.63 0.51 0.39 0.32 0.30 0.29 0.29 0.27 0.27 0.25 0.24 0.26 0.27 0.27 0.29 0.32", "r²SCAN, half a hole": "0.00 0.00 0.00 0.00 0.00 0.00 0.00 0.01 0.02 0.07 0.18 0.43 0.83 1.23 1.43 1.46 1.31 1.05 0.85 0.81 0.90 1.07 1.15 1.13 1.10 1.00 0.78 0.57 0.46 0.42 0.39 0.37 0.35 0.32 0.29 0.30 0.31 0.30 0.31 0.35 0.35", "LAK, whole hole": "0.00 0.00 0.00 0.00 0.00 0.00 0.00 0.00 0.02 0.08 0.26 0.72 1.26 1.42 1.34 1.22 0.96 0.70 0.65 0.69 0.75 0.87 0.92 0.82 0.70 0.61 0.49 0.37 0.31 0.29 0.28 0.28 0.28 0.27 0.25 0.24 0.26 0.27 0.28 0.29 0.31"}, "peaks_in_eV_(and_Mb)": {"r²SCAN, whole hole": "534.5 (1.52), 538.9 (0.96)", "r²SCAN, half a hole": "535.4 (1.47), 539.0 (1.15)", "LAK, whole hole": "534.4 (1.42), 538.9 (0.92)"}, "edge_eV": {"r²SCAN, whole hole": 533.05, "r²SCAN, half a hole": 533.17, "LAK, whole hole": 532.98}, "mean_energy_eV": {"r²SCAN, whole hole": 538.32, "r²SCAN, half a hole": 538.79, "LAK, whole hole": 538.33}}, "absorption_with_the_defect": {"cross-section_in_Mb_at_every_0.5_eV_from_528_eV": {"r²SCAN, whole hole": "0.00 0.00 0.00 0.00 0.00 0.00 0.00 0.02 0.07 0.19 0.45 0.76 1.04 1.20 1.07 0.88 0.79 0.85 0.83 0.75 0.84 0.92 0.81 0.75 0.76 0.69 0.60 0.46 0.33 0.29 0.30 0.33 0.33 0.32 0.33 0.33 0.31 0.30 0.31 0.35 0.34", "r²SCAN, half a hole": "0.00 0.00 0.00 0.00 0.00 0.00 0.01 0.03 0.09 0.19 0.32 0.49 0.79 1.02 1.04 0.97 0.94 0.97 0.93 0.94 1.02 1.03 0.99 1.05 1.01 0.97 0.89 0.68 0.49 0.42 0.42 0.42 0.41 0.41 0.42 0.38 0.35 0.35 0.38 0.39 0.35", "LAK, whole hole": "0.00 0.00 0.00 0.00 0.00 0.00 0.00 0.02 0.08 0.22 0.48 0.75 1.01 1.16 1.03 0.86 0.80 0.85 0.81 0.75 0.85 0.90 0.75 0.68 0.71 0.66 0.56 0.44 0.34 0.29 0.30 0.33 0.33 0.32 0.33 0.33 0.31 0.29 0.31 0.34 0.33"}, "peaks_in_eV_(and_Mb)": {"r²SCAN, whole hole": "534.5 (1.20), 536.7 (0.87), 538.4 (0.92), 545.3 (0.34)", "r²SCAN, half a hole": "534.8 (1.05), 536.5 (0.97), 538.3 (1.05), 539.6 (1.05), 547.3 (0.39)", "LAK, whole hole": "534.5 (1.16), 536.6 (0.86), 538.3 (0.90), 543.8 (0.34)"}, "edge_eV": {"r²SCAN, whole hole": 532.64, "r²SCAN, half a hole": 532.73, "LAK, whole hole": 532.57}, "mean_energy_eV": {"r²SCAN, whole hole": 538.63, "r²SCAN, half a hole": 539.12, "LAK, whole hole": 538.61}}, "change_from_the_perfect_film_eV": {"edge": {"r²SCAN, whole hole": -0.42, "r²SCAN, half a hole": -0.44, "LAK, whole hole": -0.41}, "mean energy": {"r²SCAN, whole hole": 0.31, "r²SCAN, half a hole": 0.33, "LAK, whole hole": 0.28}}, "run_times": ["r²SCAN ground state, with core levels and field gradients, in VASP, 2 runs (179 to 180 atoms): 457 to 492 s each on 16 vCPUs (AMD EPYC).", "r²SCAN single point with a core hole, and its absorption at that density, in VASP, 2 runs (179 to 180 atoms): 2,683 to 2,707 s each on 16 vCPUs (AMD EPYC, Intel Xeon).", "r²SCAN single point with half a core hole, and its absorption at that density, in VASP, 2 runs (179 to 180 atoms): 1,982 to 2,023 s each on 16 vCPUs (Intel Xeon).", "LAK single point with a core hole, and its absorption at that density, in VASP, 2 runs (179 to 180 atoms): 2,381 to 2,555 s each on 16 vCPUs (Intel Xeon).", "LAK ground state, with core levels and field gradients, in VASP, 2 runs (179 to 180 atoms): 582 to 942 s each on 16 vCPUs (AMD EPYC, Intel Xeon)."]}